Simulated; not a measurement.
{"formula": "HfCo", "space_group": "Pm-3m", "property": "a structure, formation energy and energy above competing phases from up to four learned potentials", "method": {"name": "a look by learned potentials, starting from the crystal as relaxed in r²SCAN", "program": "UPET 0.3.1; MACE 0.3.16; ASE 3.30", "run_in": "the learned potential PET-OMATPES", "as_run": ["Learned potentials relaxed the crystal again, with its symmetry kept, so the structure and all values here come from their relaxations and not from DFT's. They give no moments and no gap. This is PET-OMATPES's structure."], "in_general": "Up to four learned potentials, and not DFT, relax the crystal, its elements and its likeliest competing phases: PET-MAD 1.6 and PET-OMATPES, which learned r²SCAN, and PET-OMat and MACE-MPA-0, which learned PBE. The first that suits it gives the values. None has dispersion or tells magnetic orders apart. For nine in ten dense, nonmagnetic crystals, volume was within 1% of r²SCAN's, and energy above competing phases within 25 meV per atom. ASE relaxes each structure, and our own scripts compare their energies. A gas is taken as a solid, with a fixed correction to r²SCAN's gas in the potentials that learned that functional.", "caveats": ["In our tests against r²SCAN, PET-OMATPES's formation energies were typically 0.1 eV too low for each Co (with a scatter of 0.1)."]}, "notes": ["potential | learned from | space group | volume (Å³ per atom) | formation energy (eV per atom) | height above the lowest mixture (meV per atom)", "In our tests against r²SCAN, PET-OMATPES's formation energies were typically 0.1 eV too low for each Co (with a scatter of 0.1).", "Fixed settings of the potentials' relaxations of a crystal and its competing phases, unless a run says otherwise: BFGS moves the atoms and the cell together, in steps of up to 0.15 Å, until the forces are under 0.003 eV/Å or ten energies in a row lie within 0.04 meV per atom. It stops after 300 steps, or fewer in a cell of over 20 atoms, and has then settled only if its energy moved by under 2 meV per atom in the last fifth of those steps."], "caution": "Some of these results are doubtful; see the notes after them.", "values": {"volume_in_a_learned_potential_at_its_own_relaxed_structure_in_Å³_per_atom": 15.81, "formation_energy_in_a_learned_potential_at_its_own_relaxed_structures_in_eV_per_atom": -0.434, "energy_above_competing_phases_in_a_learned_potential_at_its_own_relaxed_structures_in_meV_per_atom": -166}, "structure": {"cell": {"a": 3.169}, "sites": [["Hf", "1a", 0, 0, 0], ["Co", "1b", 0.5, 0.5, 0.5]], "relaxed_in": "r²SCAN", "starting_structure": "a measured one from the Crystallography Open Database"}, "notes_on_the_results": {"notes": ["Learned potentials relaxed the crystal again, with its symmetry kept, so the structure and all values here come from their relaxations and not from DFT's. They give no moments and no gap. This is PET-OMATPES's structure.", "Relaxed HfCo: space group Pm-3m, 2 atoms in the primitive cell, 15.81 Å³ per atom, 12.47 g/cm³", "{\"group\": \"Pm-3m\", \"cell\": {\"a\": 3.162}, \"sites\": [[\"Hf\", \"1a\", 0, 0, 0], [\"Co\", \"1b\", 0.5, 0.5, 0.5]]}", "Neighbours: Hf has 8 Co at 2.74 Å and 6 Hf at 3.16 Å. Co has 8 Hf at 2.74 Å and 6 Co at 3.16 Å.", "PET-OMATPES | r²SCAN | Pm-3m | 15.81 | −0.434 | −166", "PET-OMat | PBE | Pm-3m | 15.75 | −0.400 | −58", "MACE-MPA-0 | PBE | Pm-3m | 15.59 | −0.391 | −52", "Each potential's energies are on its own scale. It relaxed the elements too, and the listed phases that were likeliest to compete: 8 compounds of other formulas. In PET-OMATPES the energy above these competing phases is −166 meV per atom, which is the height above the mixture.", "PET-MAD is left out, since it learned from calculations without spin. Given the above, the following numbers count as no result, and can be far off. PET-MAD gave a volume of 15.27 Å³ per atom, a formation energy of −0.507 eV per atom and a height of −47 meV per atom above the lowest mixture.", "In PET-OMATPES, the lowest mixture is 65% Hf₇Co₁₀ (structure by analogy, space group Cmce) and 35% Hf₂Co (structure by analogy, space group I4/mcm), by atoms. In PET-OMat and PET-MAD, it is 50% Hf₂Co (structure by analogy, space group I4/mcm) and 50% HfCo₂ (from the Materials Project, space group Fd-3m), by atoms. In MACE-MPA-0, it is 75% Hf₅Co₄ (from Alexandria, space group C2/m) and 25% HfCo₂ (from the Materials Project, space group Fd-3m), by atoms.", "Relaxing the crystal took 2 steps in PET-OMATPES (from PET-OMat's result), 2 steps in PET-OMat and 2 steps in MACE-MPA-0."]}, "run_times": {"this_calculation": ["The learned potentials MACE-MPA-0, PET-MAD, PET-OMat and PET-OMATPES, relaxation in each, 13 runs: from 11 s (2 atoms) to 34 s (34 atoms) on 4 vCPUs (AMD EPYC), summing to 4.3 min."]}}